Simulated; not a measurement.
{"material": "amorphous Al₂O₃", "defect": "interstitial Co", "method": "These results are calculated by density functional theory, in the hybrid HSE06 unless a key names another functional. The film is modelled by 6 periodic cells, with no surface, which were chosen from 8 for a low energy and a wide gap. First the learned potential PET-MAD-S 1.6 quenched them from the melt at about 60 K/ps, with springs to keep hot anions from pairing. r²SCAN then aged each by keeping whichever of over 100 local disturbances lowered it, and r²SCAN+rVV10 relaxed it to zero stress. Plain r²SCAN then relaxed its atoms once more. Each site is a random hollow of a cell. The film only relaxes about the defect, and isn't melted or annealed with it, so an impurity that was there during growth may be bonded otherwise. The search can move the defect by a bond or more, and to another place at each charge. Our plane-wave PAW DFT code relaxed each charge at fixed volume and spin, first in r²SCAN (500 eV) from distorted starts and from the neighbouring charges' structures, and then in HSE06 (450 eV) from the best of those, at the k-point (¼, ¼, ¼), with Γ too for the band edges. Spin–orbit coupling and zero-point motion are left out. Charged cells have Kumagai and Oba's correction, and vertical levels that of Gake et al., both in our own code, with the film's dielectric constants from perturbation theory in r²SCAN, at Γ in one to three of its cells.", "known_error": "In our tests, mostly on vacancies, H and main-group guests in oxides and nitrides, a site's thermodynamic level in HSE06 moved by 0.05 eV in VASP at the same structures (root mean square), by 0.2 in a cell four times as large, and by 0.2 with 60% more starts, which moved a mean of six sites by 0.1. Most hardly moved, and a few by 1 eV or more. Those starts moved HSE06's vertical levels by 0.4 eV, and formation energies in both HSE06 and r²SCAN by 0.2, apart from two sites in Si₃N₄. Where we compared them, HSE06's gaps of such cells lay from about 1.5 eV under measured ones (SiO₂ and AlN) to about 1 over (Nb₂O₅), so whether a level near an edge is in a real film's gap isn't settled.", "check_against_measurements": "In HSE06, eleven vertical levels in amorphous oxides were 0.9 eV from measured absorption, photoemission and detrapping energies (root mean square), which misses our bar of 0.6, though an absorption also has the attraction that these leave out. The error in a change was 1.2 eV, against 2.1 for predicting none. HSE06's thermodynamic levels in two silicate glasses failed against redox potentials in melts: under 80% of pairs were in order, and changes were worse than predicting none. A melt compensates each charge and these cells don't, and the errors follow the defect's charge, by about 1 eV for each unit.", "definitions": "A level is the Fermi level at which two relaxed charges are equal in energy, whatever barrier lies between them. A vertical level keeps the atoms of its first charge, and has no attraction between electron and hole. Each method's edges are its own highest filled and lowest empty levels of the same cell with nothing added. They can be tail states, and they and the film's own traps can lie on the miscoordinated atoms that a fast quench leaves. U is the level at which a charge gains an electron less that at which it loses one. It is given only at sites where every carrier is on or beside the defect, and the spin on the Co changes in both steps with no bond between anions made or broken, so its mean needn't be the difference of the mean levels. A carrier counts as spread if under about half of it lies in a sphere of 15 atoms' volume. So small a cell can't hold a shallow, hydrogen-like state. A state with no unpaired electron is spin-restricted. Each method has its own state of each charge, which is the lowest that it found, except that one with a spread carrier has to be 0.7 eV lower to count, and one with a carrier trapped elsewhere 0.5 eV. Charges that weren't tried can be lower, as the film itself can trap further carriers. A bond is any contact within 0.45 Å of the covalent radii's sum that no third atom bridges at over 80°. Formation energies have the Fermi level at the method's own valence edge, and exchange atoms with fcc Co. They leave out what the glass itself gained, where undoing the defect shows a gain. If the Co held all the change, its formal valence would be the charge. An atom's spin or share is that in its Voronoi cell.", "charges_tried": ["+3", "+2", "+1", "0"], "charges_left_out_as_too_large_for_the_cell": ["+4"], "site": "3 of 6", "place_angstrom": [0.44, 6.17, 8.82], "the_host_cells_atoms_by_number_of_bonds_in_r2scan": {"Al": {"4": 24, "5": 19, "6": 1}, "O": {"2": 4, "3": 59, "4": 3}}, "structure_before_relaxing_made_from_the_r2scan_host": {"lattice_angstrom": [[10.36, -0.039, 0.271], [-0.034, 10.699, -0.003], [0.277, 0.0, 10.578]], "positions_angstrom": {"Al1": [6.64, 3.49, 2.89], "Al2": [4.87, 0.6, 7.61], "Al3": [2.27, 4.06, 1.76], "Al4": [3.29, 3.56, 9.6], "Al5": [0.26, 8.84, 6.88], "Al6": [3.86, 2.22, 3.16], "Al7": [3.17, 7.87, 3.93], "Al8": [5.97, -0.2, 2.23], "Al9": [10.06, 8.43, 10.14], "Al10": [8.07, 2.17, 9.55], "Al11": [4.71, -0.04, 4.65], "Al12": [8.14, 10.13, 8.16], "Al13": [0.46, 6.26, 5.13], "Al14": [3.46, 5.35, 4.43], "Al15": [5.37, 5.02, 0.51], "Al16": [1.55, 4.8, 7.58], "Al17": [7.13, 4.72, 5.48], "Al18": [10.1, 0.79, 10.67], "Al19": [1.89, 7.46, 0.78], "Al20": [8.29, 7.27, 4.02], "Al21": [7.85, 9.95, 4.78], "Al22": [5.95, 6.98, 3.01], "Al23": [2.87, 0.37, 9.79], "Al24": [0.23, 5.87, 2.11], "Al25": [1.54, 1.74, 7.71], "Al26": [4.91, 2.13, 0.48], "Al27": [2.73, 7.64, 8.69], "Al28": [7.89, 6.03, 0.9], "Al29": [6.01, 8.45, 6.64], "Al30": [8.56, 1.35, 2.71], "Al31": [9.77, 3.57, 4.16], "Al32": [2.48, 9.98, 6.29], "Al33": [5.62, 10.11, 9.77], "Al34": [0.95, 1.42, 2.79], "Al35": [4.57, 7.96, 0.97], "Al36": [2.71, 10.08, 2.18], "Al37": [9.54, 3.67, 7.27], "Al38": [4.51, 5.61, 7.4], "Al39": [10.14, 9.27, 2.44], "Al40": [4.81, 3.06, 5.75], "Al41": [7.15, 7.49, 9.43], "Al42": [9.93, 0.85, 5.75], "Al43": [10.46, 4.06, 10.46], "Al44": [6.22, 3.58, 8.28], "O45": [9.73, 6.1, 3.99], "O46": [8.01, 3.18, 8.09], "O47": [0.76, 10.31, 5.93], "O48": [9.71, 9.16, 8.56], "O49": [5.12, 10.07, 6.33], "O50": [7.03, 6.0, 4.34], "O51": [5.39, 2.39, 2.24], "O52": [5.5, 8.72, 2.36], "O53": [8.98, 8.91, 3.73], "O54": [2.1, 6.56, 4.51], "O55": [1.24, 0.91, 9.28], "O56": [1.8, 3.81, 10.6], "O57": [6.08, 3.57, 4.6], "O58": [1.96, 5.85, 1.54], "O59": [8.75, 4.0, 5.64], "O60": [3.99, 3.88, 0.65], "O61": [2.33, 10.07, 0.54], "O62": [8.89, 0.64, 4.27], "O63": [9.52, 5.29, 1.0], "O64": [4.83, 7.33, 7.3], "O65": [8.72, 0.54, 9.47], "O66": [9.81, 9.76, 0.74], "O67": [3.24, 9.4, 4.8], "O68": [7.5, 0.5, 1.72], "O69": [6.82, 5.84, 10.0], "O70": [4.52, 6.76, 4.11], "O71": [0.61, 4.18, 2.72], "O72": [6.48, 0.24, 8.48], "O73": [6.27, 4.9, 6.99], "O74": [6.35, -0.06, 4.04], "O75": [3.4, 4.04, 3.31], "O76": [10.36, 2.04, 7.15], "O77": [5.26, 6.37, 12.15], "O78": [8.5, 10.51, 6.46], "O79": [2.94, 0.8, 7.09], "O80": [3.82, 1.87, 9.85], "O81": [7.62, 7.09, 2.31], "O82": [2.41, 2.12, 2.14], "O83": [4.13, 1.72, 4.85], "O84": [1.13, 10.33, 2.92], "O85": [2.72, 6.01, 7.96], "O86": [10.08, 7.45, 6.29], "O87": [6.79, 4.61, 1.56], "O88": [3.88, 4.59, 5.97], "O89": [6.04, 8.53, 10.32], "O90": [5.19, 0.34, 0.63], "O91": [4.09, 0.24, 2.92], "O92": [7.08, 8.35, 5.21], "O93": [0.41, 2.14, 4.32], "O94": [2.04, 8.68, 7.39], "O95": [2.98, 8.29, 2.2], "O96": [10.09, 1.34, 1.84], "O97": [8.33, 3.04, 3.17], "O98": [6.45, 2.78, 9.97], "O99": [4.09, 10.17, 8.88], "O100": [7.21, 8.49, 7.98], "O101": [10.36, 4.52, 8.72], "O102": [8.67, 7.4, 10.3], "O103": [3.35, 7.56, -0.3], "O104": [0.7, 4.76, 6.04], "O105": [5.34, 2.32, 7.24], "O106": [2.33, 3.29, 8.04], "O107": [1.25, 7.65, 9.76], "O108": [4.68, 4.48, 8.83], "O109": [9.48, 2.62, 10.47], "O110": [10.73, 7.66, 2.03], "Co111": [0.44, 6.17, 8.82]}}, "gap_in_hse06_ev": 5.53, "gap_in_r2scan_ev": 4.41, "levels": [{"charges": "+3/+2", "above_valence_edge_in_hse06_ev": 0.27, "below_conduction_edge_in_hse06_ev": 5.25, "above_valence_edge_in_r2scan_ev": -0.26}, {"charges": "+2/+1", "above_valence_edge_in_hse06_ev": 3.35, "below_conduction_edge_in_hse06_ev": 2.18, "above_valence_edge_in_r2scan_ev": 2.13}, {"charges": "+1/0", "above_valence_edge_in_hse06_ev": 4.44, "below_conduction_edge_in_hse06_ev": 1.08, "above_valence_edge_in_r2scan_ev": 3.49}], "vertical_levels": [{"from_charge": "+3", "to_charge": "+2", "above_valence_edge_in_hse06_ev": 1.67, "below_conduction_edge_in_hse06_ev": 3.85}, {"from_charge": "+2", "to_charge": "+3", "above_valence_edge_in_hse06_ev": -1.21, "below_conduction_edge_in_hse06_ev": 6.74, "notes_on_hse06": ["Here it lies within the valence band."]}, {"from_charge": "+2", "to_charge": "+1", "above_valence_edge_in_hse06_ev": 4.76, "below_conduction_edge_in_hse06_ev": 0.77}, {"from_charge": "+1", "to_charge": "+2", "above_valence_edge_in_hse06_ev": 1.55, "below_conduction_edge_in_hse06_ev": 3.97}, {"from_charge": "0", "to_charge": "+1", "above_valence_edge_in_hse06_ev": 2.53, "below_conduction_edge_in_hse06_ev": 2.99}], "u_by_charge_in_hse06_ev": {"+2": 3.08, "+1": 1.1}, "states_in_hse06": [{"charge": "+3", "unpaired_electrons": 4, "carriers": "on or beside the defect", "lowest_of_the_charges_tried_at_fermi_levels": "below 0.27 eV", "formation_energy_in_r2scan_ev": -2.22, "correction_included_in_hse06_ev": 2.58, "bonds_of_the_added_Co": "O at 1.74, O at 1.85, O at 1.90, O at 1.91 Å", "atoms_with_most_spin": [{"atom": "Co111", "spin": 3.15}, {"atom": "O100", "spin": 0.27, "from_the_added_atom_angstrom": 1.7, "bonds": "Al at 1.71, Co at 1.74, Al at 2.02 Å"}, {"atom": "O92", "spin": 0.2, "from_the_added_atom_angstrom": 1.9, "bonds": "Al at 1.80, Al at 1.81, Co at 1.91 Å"}, {"atom": "O50", "spin": 0.17, "from_the_added_atom_angstrom": 1.9, "bonds": "Al at 1.75, Al at 1.78, Co at 1.85 Å"}], "other_minima": [{"uncorrected_energy_over_this_in_hse06_ev": 0.14, "unpaired_electrons": 2}], "unpaired_electrons_tried_in_either_method": [0, 2, 4], "starts": {"HSE06": 2, "r²SCAN": 21}, "largest_force_ev_per_angstrom": 0.031, "relaxed_positions_of_atoms_that_moved_over_0.15_angstrom": {"Al2": [4.46, 0.84, 7.59], "Al10": [8.09, 2.31, 9.61], "Al12": [8.31, 10.28, 8.16], "Al17": [7.25, 4.73, 5.6], "Al20": [8.55, 7.12, 3.76], "Al22": [5.81, 7.12, 2.75], "Al28": [7.87, 5.81, 0.92], "Al29": [5.76, 8.79, 7.08], "Al35": [4.45, 8.0, 0.86], "Al41": [7.13, 7.31, 9.61], "O45": [9.95, 6.08, 3.96], "O48": [9.59, 9.07, 8.55], "O49": [4.7, 10.21, 6.38], "O50": [7.68, 6.35, 5.11], "O52": [5.5, 8.77, 2.2], "O57": [6.13, 3.82, 4.56], "O64": [4.58, 7.51, 7.52], "O65": [8.61, 0.65, 9.49], "O69": [6.93, 5.64, 10.03], "O72": [6.57, -0.58, 8.21], "O77": [5.23, 6.41, 11.96], "O79": [2.76, 0.89, 7.07], "O81": [7.49, 6.73, 2.47], "O92": [6.92, 8.7, 5.71], "O100": [7.18, 7.64, 7.93], "O102": [8.61, 7.37, 10.52], "Co111": [-2.2, 7.52, 6.23]}}, {"charge": "+2", "unpaired_electrons": 3, "carriers": "on or beside the defect", "lowest_of_the_charges_tried_at_fermi_levels": "above 0.27 eV and below 3.35 eV", "formation_energy_in_r2scan_ev": -2.48, "correction_included_in_hse06_ev": 1.29, "bonds_of_the_added_Co": "O at 1.92, O at 1.94, O at 1.97, O at 1.98 Å", "atoms_with_most_spin": [{"atom": "Co111", "spin": 2.7}], "unpaired_electrons_tried_in_either_method": [1, 3], "starts": {"HSE06": 2, "r²SCAN": 16}, "largest_force_ev_per_angstrom": 0.022, "relaxed_positions_of_atoms_that_moved_over_0.15_angstrom": {"Al2": [4.58, 0.78, 7.64], "Al5": [0.4, 8.93, 6.92], "Al17": [7.24, 4.76, 5.59], "Al20": [8.53, 7.11, 3.78], "Al22": [5.83, 7.12, 2.77], "Al28": [7.87, 5.85, 0.87], "Al29": [5.77, 8.87, 7.07], "Al32": [2.63, 10.03, 6.27], "Al41": [7.18, 7.44, 9.58], "O45": [9.95, 6.08, 3.95], "O49": [4.62, 10.2, 6.35], "O50": [7.61, 6.35, 5.05], "O53": [8.83, 8.83, 3.71], "O57": [6.12, 3.83, 4.55], "O64": [4.71, 7.5, 7.58], "O65": [8.56, 0.53, 9.47], "O67": [3.19, 9.42, 4.63], "O72": [6.36, -0.24, 8.17], "O77": [5.25, 6.43, 11.97], "O78": [8.63, 10.43, 6.5], "O79": [2.82, 0.92, 7.12], "O81": [7.51, 6.74, 2.43], "O92": [6.8, 8.72, 5.65], "O100": [7.38, 8.26, 8.06], "O102": [8.66, 7.39, 10.5], "Co111": [-2.19, 7.59, 6.18]}}, {"charge": "+1", "unpaired_electrons": 2, "carriers": "on or beside the defect", "lowest_of_the_charges_tried_at_fermi_levels": "above 3.35 eV and below 4.44 eV", "formation_energy_in_r2scan_ev": -0.35, "correction_included_in_hse06_ev": 0.43, "bonds_of_the_added_Co": "O at 2.00, O at 2.02, O at 2.14, O at 2.21, Al at 2.56 Å", "atoms_with_most_spin": [{"atom": "Co111", "spin": 1.96}], "unpaired_electrons_tried_in_either_method": [0, 2, 4], "starts": {"HSE06": 2, "r²SCAN": 17}, "largest_force_ev_per_angstrom": 0.026, "relaxed_positions_of_atoms_that_moved_over_0.15_angstrom": {"Al2": [4.6, 0.74, 7.67], "Al20": [8.51, 7.18, 3.74], "Al27": [2.9, 7.7, 8.64], "Al29": [5.79, 8.83, 7.04], "O49": [4.61, 10.18, 6.36], "O50": [7.18, 6.32, 4.56], "O53": [8.84, 8.89, 3.68], "O57": [6.09, 3.76, 4.57], "O64": [4.69, 7.5, 7.61], "O65": [8.54, 0.53, 9.45], "O67": [3.15, 9.43, 4.64], "O72": [6.3, -0.22, 8.21], "O79": [2.82, 0.9, 7.15], "O81": [7.61, 6.93, 2.25], "O92": [6.74, 8.69, 5.58], "O100": [7.35, 8.31, 8.03], "Co111": [-2.24, 7.42, 5.99]}}, {"charge": "0", "unpaired_electrons": 3, "carriers": "on or beside the defect", "lowest_of_the_charges_tried_at_fermi_levels": "above 4.44 eV", "formation_energy_in_r2scan_ev": 3.15, "bonds_of_the_added_Co": "O at 2.01, O at 2.15, O at 2.31, Al at 2.71 Å", "atoms_with_most_spin": [{"atom": "Co111", "spin": 2.42}, {"atom": "Al17", "spin": 0.1, "from_the_added_atom_angstrom": 2.7, "bonds": "O at 1.76, O at 1.79, O at 1.83, O at 1.88, Co at 2.71 Å"}], "other_minima": [{"uncorrected_energy_over_this_in_hse06_ev": 0.3, "unpaired_electrons": 3}], "unpaired_electrons_tried_in_either_method": [1, 3], "starts": {"HSE06": 2, "r²SCAN": 18}, "largest_force_ev_per_angstrom": 0.014, "relaxed_positions_of_atoms_that_moved_over_0.15_angstrom": {"Al17": [7.23, 4.89, 5.53], "Al40": [4.94, 3.16, 5.78], "O73": [6.1, 4.74, 6.91], "Co111": [-2.04, 7.06, 6.52]}}]}